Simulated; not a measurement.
{"formula": "Nb2Rh4Zn3", "space_group": "C2/m", "property": "plasma frequency and Fermi velocity", "method": {"name": "r²SCAN", "program": "The DFT code and BoltzTraP2 26.3.1", "known_error": "In our tests on 28 metals, its plasma frequencies missed the measured ones by 13% in the median and were mostly too high, most of all in the magnets Fe and FeSn, at 1.7 and 2.6 times the measured."}, "notes": ["BoltzTraP2 interpolated the bands from 1214 irreducible k-points. The sums over the Fermi surface are at 300 K, without spin–orbit coupling. The plasma frequency is Drude's, unscreened. All electrons are taken to have one mean free path λ, which isn't calculated. Correlations that make electrons heavier are left out."], "structure": {"cell": {"a": 8.266, "b": 3.946, "c": 8.19, "beta": 102.52}, "sites": [["Nb", "4i", 0.3277, 0, 0.7803], ["Rh", "4i", 0.0126, 0, 0.332], ["Rh", "4i", 0.3378, 0, 0.1094], ["Zn", "2a", 0, 0, 0], ["Zn", "4i", 0.3433, 0, 0.4435]], "relaxed_in": "r²SCAN", "starting_structure": "a calculated one from the Alexandria database"}, "values": {"plasma_frequency_eV": 3.7, "rms_fermi_velocity_1e5_m_per_s": 4.47, "resistivity_times_mean_free_path_1e-16_ohm_m2": 17.1, "lowest_plasma_frequency_eV": 2.62, "highest_plasma_frequency_eV": 4.79, "resistivity_times_mean_free_path_along_best_axis_1e-16_ohm_m2": 10.4, "resistivity_times_mean_free_path_along_worst_axis_1e-16_ohm_m2": 34.3}, "ground_state": {"method": "r²SCAN", "program": "dft", "energy_above_hull_meV_per_atom": 55, "magnetic_order": "none"}, "notes_on_the_results": {"notes": ["The plasma frequency is 4.79 eV at 10° from [10−1], 3.37 along b and 2.62 at 9° from [101], with a root mean square of 3.70. On their own k-mesh, these sums have 0.38 states per eV and atom at the Fermi level.", "The resistivity times λ is 10.4 × 10⁻¹⁶ Ω m² at 8° from [10−1], 20.0 along b and 34.3 at 7° from [101], with a harmonic mean of 17.1."]}, "run_times": {"this_property": ["r²SCAN single point with band energies, 5 runs (9 atoms, 320 k-points): from 10 s (bands at 164 k-points) to 27 s (bands at 432 k-points) on 16 vCPUs (AMD EPYC), summing to 1.7 min.", "BoltzTraP2, band interpolation and Boltzmann transport, 3 runs (9 atoms, 5 bands): from 3 s (164 irreducible k-points) to 8 s (1,214 irreducible k-points) on 4 vCPUs (AMD EPYC), summing to 14 s.", "Together these used 28 vCPU-minutes."]}}